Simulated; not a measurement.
{"series": "Wet etching by HF, with 3 further water molecules: Ga(OH)₂(H₂O) bound to a metal through O", "what_changes": "the group that leaves", "about": "These values are gathered from the members' own records, and the series may have further members that aren't given here. A pair of members is compared in the methods that have both. The methods disagree on it if two put it in opposite orders, each by more than any stated margin, and it's otherwise too close to tell if one is within that margin. Signs are counted likewise. A percentage is null where the mean size is within the margin. Agreement between methods doesn't show that they're right.", "quantities": [{"quantity": "the free-energy barrier at 25 °C, in kJ/mol, as the largest rise from the separate reactants, their complex or an intermediate", "methods_and_checks": ["Each cluster is a free molecule, whose name gives the bond that breaks after a dash, or as atoms 1 and 2 of its SMILES, and one step's rate isn't a film's etch rate. The functionals' values are def2-TZVPD single points by PySCF 2.15.1, in SMD water unless another continuum is named, on B3LYP-D4's structures, which a learned potential proposed, and with B3LYP-D4's vibrations. Any CCSD(T) is Psi4 1.11's DLPNO, with MP2's correction to the basis limit and ωB97M-V's solvation. The separate reactants are the cluster alone, and the etchant with its waters, each at 1 mol/L but for water, which is pure. Every method's barrier is along the path whose top is the lowest found by ωB97M-V, though it may start from a minimum beside that path, and every method's highest free energy is on that same path, which needn't be the lowest by the other methods. These calculations missed their check against measurements. ωB97M-V's barriers are 13 kJ/mol (17%) off on average for molecules in water, and order 49 of 53 clearly different pairs rightly, but its differences are about as far off as the measured ones are large. Against films' etch rates it's 27 kJ/mol (30%) off for Si, Ge and their compounds, and 44 (54%) too low for metals' oxides. It orders only 24 of 35 clear pairs of films rightly, and wrongly makes nitride faster than silica in dilute HF, and Ge slower than Si in H₂O₂.", "A metal starts with at most four neighbours here, fewer than it has in many solids, and so may react far more easily than its film. Its levels include its uptake of water, which is taken to be fast, so they aren't like for like with a nonmetal's. It can take up only the case's own few waters, which it shares with any second metal, so it may still have too few."], "members": [{"member": "Ga(OH)₂(H₂O)–OIn(OH)₂(H₂O)", "note": "Binding first. The cluster's form has OH(Ga) and OH(Ga)(In) in place of the named form's O(Ga)(In) and OH₂(Ga), since none was found that is clearly lower by ωB97M-V.", "ωB97M-V": 27.1, "PBE0-D3(BJ)": 33.1, "r²SCAN-D4": 29.9, "LC-ωPBE-D3(BJ)": 31.9, "ωB97M-V in C-PCM": 30.1}, {"member": "Ga(OH)₂(H₂O)–OZn(OH)(H₂O)₂", "note": "Binding first. The cluster's form has OH(Ga) and OH(Ga)(Zn) in place of the named form's O(Ga)(Zn) and OH₂(Ga), since none was found that is clearly lower by ωB97M-V.", "ωB97M-V": 36.1, "PBE0-D3(BJ)": 40.7, "r²SCAN-D4": 37.2, "LC-ωPBE-D3(BJ)": 39.2, "ωB97M-V in C-PCM": 36.7}, {"member": "Ga(OH)₂(H₂O)–OSn(OH)₃", "note": "Binding first.", "ωB97M-V": 34.3, "PBE0-D3(BJ)": 29.6, "r²SCAN-D4": 32.9, "LC-ωPBE-D3(BJ)": 30.6, "ωB97M-V in C-PCM": 34.7}], "agreement": {"margin": 4.0, "all methods": {"on_each_member's_sign": {"agree": 3, "disagree": 0}, "on_each_pair's_order": {"agree": 1, "disagree": 0, "too_close_to_tell": 2}}, "PBE0-D3(BJ) against ωB97M-V": {"on_each_member's_sign": {"agree": 3, "disagree": 0}, "on_each_pair's_order": {"agree": 1, "disagree": 0, "too_close_to_tell": 2}, "mean_difference": 1.97, "mean_absolute_difference_as_percent_of_the_mean_size": 15.7, "mean_absolute_difference_in_changes_between_members_as_percent_of_their_mean_size": 118.9}, "r²SCAN-D4 against ωB97M-V": {"on_each_member's_sign": {"agree": 3, "disagree": 0}, "on_each_pair's_order": {"agree": 1, "disagree": 0, "too_close_to_tell": 2}, "mean_difference": 0.833, "mean_absolute_difference_as_percent_of_the_mean_size": 5.4, "mean_absolute_difference_in_changes_between_members_as_percent_of_their_mean_size": 46.7}, "LC-ωPBE-D3(BJ) against ωB97M-V": {"on_each_member's_sign": {"agree": 3, "disagree": 0}, "on_each_pair's_order": {"agree": 1, "disagree": 0, "too_close_to_tell": 2}, "mean_difference": 1.4, "mean_absolute_difference_as_percent_of_the_mean_size": 11.9, "mean_absolute_difference_in_changes_between_members_as_percent_of_their_mean_size": 94.4}, "ωB97M-V in C-PCM against ωB97M-V": {"on_each_member's_sign": {"agree": 3, "disagree": 0}, "on_each_pair's_order": {"agree": 2, "disagree": 0, "too_close_to_tell": 1}, "mean_difference": 1.33, "mean_absolute_difference_as_percent_of_the_mean_size": 4.1, "mean_absolute_difference_in_changes_between_members_as_percent_of_their_mean_size": 28.9}}}, {"quantity": "the path's highest free energy above the separate reactants at 25 °C, in kJ/mol", "methods_and_checks": ["Each cluster is a free molecule, whose name gives the bond that breaks after a dash, or as atoms 1 and 2 of its SMILES, and one step's rate isn't a film's etch rate. The functionals' values are def2-TZVPD single points by PySCF 2.15.1, in SMD water unless another continuum is named, on B3LYP-D4's structures, which a learned potential proposed, and with B3LYP-D4's vibrations. Any CCSD(T) is Psi4 1.11's DLPNO, with MP2's correction to the basis limit and ωB97M-V's solvation. The separate reactants are the cluster alone, and the etchant with its waters, each at 1 mol/L but for water, which is pure. Every method's barrier is along the path whose top is the lowest found by ωB97M-V, though it may start from a minimum beside that path, and every method's highest free energy is on that same path, which needn't be the lowest by the other methods. These calculations missed their check against measurements. ωB97M-V's barriers are 13 kJ/mol (17%) off on average for molecules in water, and order 49 of 53 clearly different pairs rightly, but its differences are about as far off as the measured ones are large. Against films' etch rates it's 27 kJ/mol (30%) off for Si, Ge and their compounds, and 44 (54%) too low for metals' oxides. It orders only 24 of 35 clear pairs of films rightly, and wrongly makes nitride faster than silica in dilute HF, and Ge slower than Si in H₂O₂.", "A metal starts with at most four neighbours here, fewer than it has in many solids, and so may react far more easily than its film. Its levels include its uptake of water, which is taken to be fast, so they aren't like for like with a nonmetal's. It can take up only the case's own few waters, which it shares with any second metal, so it may still have too few."], "members": [{"member": "Ga(OH)₂(H₂O)–OIn(OH)₂(H₂O)", "ωB97M-V": -42.2, "PBE0-D3(BJ)": -27.8, "r²SCAN-D4": -47.7, "LC-ωPBE-D3(BJ)": -33.5, "ωB97M-V in C-PCM": -52.7}, {"member": "Ga(OH)₂(H₂O)–OZn(OH)(H₂O)₂", "ωB97M-V": -3.9, "PBE0-D3(BJ)": 9.5, "r²SCAN-D4": -6.6, "LC-ωPBE-D3(BJ)": 8.1, "ωB97M-V in C-PCM": -11.4}, {"member": "Ga(OH)₂(H₂O)–OSn(OH)₃", "ωB97M-V": -55.4, "PBE0-D3(BJ)": -46.0, "r²SCAN-D4": -69.6, "LC-ωPBE-D3(BJ)": -52.5, "ωB97M-V in C-PCM": -62.6}], "agreement": {"margin": 4.0, "all methods": {"on_each_member's_sign": {"agree": 2, "disagree": 1}, "on_each_pair's_order": {"agree": 3, "disagree": 0}}, "PBE0-D3(BJ) against ωB97M-V": {"on_each_member's_sign": {"agree": 2, "disagree": 0, "too_close_to_tell": 1}, "on_each_pair's_order": {"agree": 3, "disagree": 0}, "mean_difference": 12.4, "mean_absolute_difference_as_percent_of_the_mean_size": 36.7, "mean_absolute_difference_in_changes_between_members_as_percent_of_their_mean_size": 9.7}, "r²SCAN-D4 against ωB97M-V": {"on_each_member's_sign": {"agree": 2, "disagree": 0, "too_close_to_tell": 1}, "on_each_pair's_order": {"agree": 3, "disagree": 0}, "mean_difference": -7.47, "mean_absolute_difference_as_percent_of_the_mean_size": 22.1, "mean_absolute_difference_in_changes_between_members_as_percent_of_their_mean_size": 22.3}, "LC-ωPBE-D3(BJ) against ωB97M-V": {"on_each_member's_sign": {"agree": 2, "disagree": 0, "too_close_to_tell": 1}, "on_each_pair's_order": {"agree": 3, "disagree": 0}, "mean_difference": 7.87, "mean_absolute_difference_as_percent_of_the_mean_size": 23.3, "mean_absolute_difference_in_changes_between_members_as_percent_of_their_mean_size": 17.7}, "ωB97M-V in C-PCM against ωB97M-V": {"on_each_member's_sign": {"agree": 2, "disagree": 0, "too_close_to_tell": 1}, "on_each_pair's_order": {"agree": 3, "disagree": 0}, "mean_difference": -8.4, "mean_absolute_difference_as_percent_of_the_mean_size": 24.8, "mean_absolute_difference_in_changes_between_members_as_percent_of_their_mean_size": 6.4}}}, {"quantity": "the free energy of the whole reaction with the neutral reagent, between separate molecules with no explicit water at 25 °C, in kJ/mol", "methods_and_checks": ["Each cluster is a free molecule, whose name gives the bond that breaks after a dash, or as atoms 1 and 2 of its SMILES, and one step's rate isn't a film's etch rate. The functionals' values are def2-TZVPD single points by PySCF 2.15.1, in SMD water unless another continuum is named, on B3LYP-D4's structures, which a learned potential proposed, and with B3LYP-D4's vibrations. Any CCSD(T) is Psi4 1.11's DLPNO, with MP2's correction to the basis limit and ωB97M-V's solvation. The separate reactants are the cluster alone, and the etchant with its waters, each at 1 mol/L but for water, which is pure.", "Against eight measured equilibria, ωB97M-V's net reactions are 28 kJ/mol (109%) too favourable for the four in which HF replaces a borate's OH, and 6 (47%) off on average for the rest.", "Against the NBS tables (Wagman et al., J. Phys. Chem. Ref. Data 11, Suppl. 2, 1982), ωB97M-V in SMD hydrates a lone HF 14 kJ/mol (43%) too weakly, and a water 4 kJ/mol (16%) too strongly, which by itself makes the side with HF too high."], "members": [{"member": "Ga(OH)₂(H₂O)–OIn(OH)₂(H₂O)", "note": "The form of [OH][Ga]([OH])(<-[OH2])[O][In]([OH])([OH])<-[OH2] that is used has OH(Ga) and OH(Ga)(In) in place of the named form's O(Ga)(In) and OH₂(Ga), since none was found that is clearly lower by ωB97M-V.", "ωB97M-V": -8.2, "PBE0-D3(BJ)": -3.1, "r²SCAN-D4": -3.5, "LC-ωPBE-D3(BJ)": -7.9, "CCSD(T)": -7.7, "ωB97M-V in C-PCM": 2.6}, {"member": "Ga(OH)₂(H₂O)–OGa(OH)₂(H₂O)", "note": "The form of [OH][Ga]([OH])(<-[OH2])[O][Ga]([OH])([OH])<-[OH2] that is used has OH(Ga) and OH(Ga)(Ga) in place of the named form's O(Ga)(Ga) and OH₂(Ga), since none was found that is clearly lower by ωB97M-V.", "ωB97M-V": -4.4, "PBE0-D3(BJ)": 2.7, "r²SCAN-D4": 0.9, "LC-ωPBE-D3(BJ)": -1.1, "CCSD(T)": -4.4, "ωB97M-V in C-PCM": 6.8}, {"member": "Ga(OH)₂(H₂O)–OZn(OH)(H₂O)₂", "note": "The form of [OH][Zn](<-[OH2])(<-[OH2])[O][Ga]([OH])([OH])<-[OH2] that is used has OH(Ga) and OH(Ga)(Zn) in place of the named form's O(Ga)(Zn) and OH₂(Ga), since none was found that is clearly lower by ωB97M-V.", "ωB97M-V": 22.8, "PBE0-D3(BJ)": 30.5, "r²SCAN-D4": 28.4, "LC-ωPBE-D3(BJ)": 25.2, "CCSD(T)": 21.6, "ωB97M-V in C-PCM": 46.2}, {"member": "Ga(OH)₂(H₂O)–OSn(OH)₃", "ωB97M-V": -43.5, "PBE0-D3(BJ)": -39.5, "r²SCAN-D4": -41.3, "LC-ωPBE-D3(BJ)": -42.7, "CCSD(T)": -38.8, "ωB97M-V in C-PCM": -36.1}], "agreement": {"margin": 4.0, "all methods": {"on_each_member's_sign": {"agree": 2, "disagree": 1, "too_close_to_tell": 1}, "on_each_pair's_order": {"agree": 5, "disagree": 0, "too_close_to_tell": 1}}, "PBE0-D3(BJ) against ωB97M-V": {"on_each_member's_sign": {"agree": 2, "disagree": 0, "too_close_to_tell": 2}, "on_each_pair's_order": {"agree": 5, "disagree": 0, "too_close_to_tell": 1}, "mean_difference": 5.97, "mean_absolute_difference_as_percent_of_the_mean_size": 30.3, "mean_absolute_difference_in_changes_between_members_as_percent_of_their_mean_size": 6.5}, "r²SCAN-D4 against ωB97M-V": {"on_each_member's_sign": {"agree": 2, "disagree": 0, "too_close_to_tell": 2}, "on_each_pair's_order": {"agree": 5, "disagree": 0, "too_close_to_tell": 1}, "mean_difference": 4.45, "mean_absolute_difference_as_percent_of_the_mean_size": 22.6, "mean_absolute_difference_in_changes_between_members_as_percent_of_their_mean_size": 5.3}, "LC-ωPBE-D3(BJ) against ωB97M-V": {"on_each_member's_sign": {"agree": 3, "disagree": 0, "too_close_to_tell": 1}, "on_each_pair's_order": {"agree": 5, "disagree": 0, "too_close_to_tell": 1}, "mean_difference": 1.7, "mean_absolute_difference_as_percent_of_the_mean_size": 8.6, "mean_absolute_difference_in_changes_between_members_as_percent_of_their_mean_size": 5.2}, "CCSD(T) against ωB97M-V": {"on_each_member's_sign": {"agree": 4, "disagree": 0}, "on_each_pair's_order": {"agree": 5, "disagree": 0, "too_close_to_tell": 1}, "mean_difference": 1.0, "mean_absolute_difference_as_percent_of_the_mean_size": 8.1, "mean_absolute_difference_in_changes_between_members_as_percent_of_their_mean_size": 9.0}, "ωB97M-V in C-PCM against ωB97M-V": {"on_each_member's_sign": {"agree": 2, "disagree": 1, "too_close_to_tell": 1}, "on_each_pair's_order": {"agree": 5, "disagree": 0, "too_close_to_tell": 1}, "mean_difference": 13.2, "mean_absolute_difference_as_percent_of_the_mean_size": 66.9, "mean_absolute_difference_in_changes_between_members_as_percent_of_their_mean_size": 23.9}}}]}